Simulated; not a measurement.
{"material": "amorphous SiO₂/largely crystalline HfO₂ with an oxide layer of 75% Ba and 25% Y", "family": "dipole layers between amorphous silica and largely crystalline hafnia", "design": {"dopant": "Ba", "codopant": "Y", "share": 25}, "added_cations_1e14_per_cm2": {"Ba": 5.44, "Y": 1.81}, "method": "Learned potentials made this structure. NEP89 quenched the two films, and PET-MAD relaxed them, and then, with every mass set to 25 u, melted the middle of the stack at 5000 K, held it at 3200 K for 4.5 ps, cooled it to 1400 K in 9 ps and then to 100 K, and relaxed it. r²SCAN at 500 eV (PAW, Γ point, dipole correction) then relaxed it for up to 12 steps, towards 0.12 eV/Å. Atoms tagged 0 stayed where the potentials put them, and those tagged 2 moved as one body. The undoped stacks' and crystalline oxides' values were calculated beforehand in the DFT code, with the same PAW files. A threshold shift is the vacuum step of a blank, which is the same stack with a layer of HfO₂, less this stack's.", "check_against_measurements": "This method missed its check: for six elements, differences between mean shifts were 0.32 V off, where 0.25 was allowed and predicting no change gives 0.44. That supports a large change's direction, and not its size. The other quantities are unchecked. No measured shift was compared for Ba. Measured with Y alone, in other stacks: −0.14 V for 0.1 nm of its oxide, and −0.22 V for 0.7 nm (Zheng et al., IEEE Transactions on Electron Devices, 2022).", "limits": "There is no silicon channel, gate metal or fixed charge, and the layer was put at the interface by hand. The potentials have no explicit long-range electrostatics. PET-MAD's energies favour large dipoles more than r²SCAN's do, so it probably exaggerates differences between layers. The slab's free faces can set its gap. The melt's height is fixed by an assumed volume for each oxide, which the added thickness mostly repeats.", "note": "This is one small glass. Its step scatters from glass to glass by 0.6 to 1.2 V, depending on the layer, so only the mean of many is a prediction. A state's shares are as the DFT code divides it among the atoms, and another division would give other shares.", "zero_of_the_shifts": "The blank only adds HfO₂ to HfO₂, which should shift nothing, yet its vacuum step lies 0.26 ± 0.05 V from that of the stack with no layer, for an unknown cause. So the zero of these shifts is unsure by about that much, and those from the blank were mostly more negative than the measured ones.", "threshold_shift_of_all_cells_V": {"mean": -1.22, "standard_error": 0.086, "cells": 128, "mean_from_the_stack_with_no_layer": -0.955}, "r2SCAN": {"vacuum_step_hafnia_less_silica_eV": -0.314, "slab_gap_eV": 4.26, "highest_filled_state_shares": {"O": 0.94, "Si": 0.0, "Hf": 0.04, "Ba": 0.02, "Y": 0.0}, "lowest_empty_state_shares": {"O": 0.67, "Si": 0.13, "Hf": 0.07, "Ba": 0.11, "Y": 0.02}, "threshold_shift_V": -0.981, "largest_force_left_eV_per_angstrom": 0.065, "dopants": {"Ba": {"effective_coordination_number": 5.45, "oxygen_bond_angstrom": 2.739, "share_of_its_oxygens_on_Si": 0.7, "share_of_its_oxygens_on_Hf": 0.3}, "Y": {"effective_coordination_number": 5.04, "oxygen_bond_angstrom": 2.259, "share_of_its_oxygens_on_Si": 0.8, "share_of_its_oxygens_on_Hf": 0.1}}, "Si_O_Si_bridges": 41, "oxygens_on_one_Si": 14, "O_O_bonds": 0}, "structure_from_the_learned_potentials": {"cell_angstrom": [10.5, 10.5, 30.0], "elements": "O O Si O O O O Si O O O Si O O O Si O Si Si O O O O O O O Si O Si Si O O O Si O O Si O Si O Si O O O O Si O O Si O Si O O O O Si O O Si O O Si Si O O Si Si O Si Si O O O O Hf O O O O O O O O O Hf Hf O Hf Hf O O Hf O Hf O O O Hf O Hf Hf O O O O O O Hf Hf O O O Hf Hf O O Hf O Hf O O Hf O O O Hf O O O O Hf Hf O Hf O O O Hf O O O O Hf Hf Ba O O Ba Y O O Y O Ba Ba O O Ba Ba O O", "tags": "10001001100001100100101100100110101011111001100111110011100001001111001122121112221222121112211211212121222122111212121122221221111222112111212111111111111111111", "positions_angstrom": [[6.425, 9.475, 10.01], [10.329, 9.98, 5.671], [3.38, 1.358, 6.374], [6.757, 5.049, 8.568], [0.707, 9.316, 10.172], [6.169, 8.656, 5.871], [4.841, 9.188, 8.053], [4.266, 8.72, 12.306], [7.094, 2.674, 14.705], [3.032, 5.545, 5.446], [8.821, 7.913, 5.747], [7.364, 7.682, 6.414], [7.902, 3.769, 6.599], [7.684, 7.402, 10.606], [2.807, 2.34, 10.423], [0.332, 0.782, 6.49], [10.494, 8.426, 7.78], [4.003, 2.175, 9.381], [10.331, 9.633, 8.869], [9.469, 2.91, 8.595], [9.133, 4.737, 10.67], [4.723, 3.605, 9.195], [5.561, 5.706, 10.706], [4.829, 0.849, 9.911], [10.488, 4.592, 6.891], [1.016, 7.548, 5.48], [10.105, 3.707, 9.897], [3.54, 8.05, 6.108], [9.413, 3.357, 7.035], [8.815, 4.918, 12.258], [2.46, 4.615, 11.922], [0.295, 0.471, 8.093], [0.417, 2.836, 11.003], [10.304, 8.426, 6.149], [7.485, 5.796, 12.562], [1.853, 0.997, 6.054], [0.03, 3.339, 15.874], [5.594, 7.722, 12.341], [8.515, 2.283, 13.995], [4.471, 2.324, 15.166], [1.987, 3.129, 11.588], [9.912, 2.078, 6.167], [6.963, 6.157, 6.111], [6.748, 3.306, 10.793], [0.81, 4.736, 9.359], [3.625, 4.202, 6.212], [1.872, 6.428, 7.612], [1.717, 5.876, 14.53], [7.62, 8.544, 9.458], [3.956, 8.896, 10.611], [6.03, 4.35, 9.871], [9.912, 4.791, 15.35], [3.558, 1.579, 7.981], [3.666, 2.724, 5.523], [4.509, 10.11, 12.984], [4.908, 9.743, 9.585], [2.927, 8.012, 12.893], [4.324, 0.111, 5.907], [2.386, 6.914, 6.128], [5.187, 4.408, 6.58], [7.48, 7.823, 8.014], [6.54, 6.681, 11.556], [4.714, 9.126, 6.452], [2.556, 3.998, 7.436], [10.191, 7.419, 15.029], [0.107, 5.974, 14.45], [5.722, 3.308, 15.454], [2.15, 2.332, 12.976], [6.7, 4.818, 6.957], [1.29, 4.928, 7.848], [9.845, 2.188, 14.918], [8.782, 9.651, 9.342], [6.433, 5.706, 24.49], [1.183, 8.46, 22.729], [2.931, 3.329, 19.426], [1.175, 5.732, 22.538], [8.57, 7.093, 18.694], [1.623, 3.262, 15.794], [9.78, 3.049, 17.246], [4.687, 8.462, 22.717], [4.686, 0.486, 22.532], [6.433, 0.456, 24.485], [2.962, 7.124, 20.57], [2.931, 5.707, 24.483], [9.936, 9.58, 23.026], [8.181, 1.742, 24.122], [1.132, 7.354, 18.845], [8.182, 6.991, 24.119], [1.22, 0.666, 20.354], [2.956, 1.853, 20.806], [1.274, 4.609, 18.968], [4.683, 1.744, 24.116], [4.682, 3.21, 22.727], [4.682, 0.667, 20.329], [6.383, 4.593, 20.828], [9.933, 8.144, 24.554], [2.911, 4.619, 20.962], [8.161, 0.491, 20.451], [6.431, 8.147, 24.541], [4.736, 6.101, 20.386], [4.683, 6.996, 24.111], [4.672, 7.368, 18.73], [6.431, 2.897, 24.55], [4.498, 2.138, 18.812], [1.179, 3.207, 22.726], [9.93, 5.702, 24.49], [8.189, 8.456, 22.729], [9.984, 8.448, 19.34], [9.928, 4.326, 23.019], [9.93, 2.895, 24.547], [8.151, 4.344, 18.95], [9.956, 4.583, 20.863], [8.221, 5.894, 20.362], [2.929, 4.328, 23.019], [9.969, 9.809, 20.923], [2.936, 8.146, 24.54], [2.933, 8.51, 18.889], [9.936, 0.454, 24.498], [10.128, 3.394, 19.148], [9.956, 7.107, 20.824], [2.93, 2.896, 24.546], [2.936, 9.579, 23.015], [8.188, 0.481, 22.541], [4.684, 5.731, 22.534], [6.554, 7.12, 20.354], [1.181, 1.743, 24.118], [2.937, 0.455, 24.483], [6.677, 1.795, 20.038], [1.379, 2.097, 18.845], [6.401, 9.867, 20.852], [6.206, 3.463, 18.996], [6.433, 4.328, 23.021], [8.179, 3.203, 22.726], [1.18, 6.993, 24.118], [9.768, 1.763, 20.254], [8.764, 3.46, 12.916], [8.18, 5.731, 22.537], [1.236, 6.024, 20.444], [6.286, 3.536, 16.972], [2.942, 9.849, 20.705], [1.178, 0.484, 22.537], [1.066, 9.872, 18.826], [6.439, 9.579, 23.016], [6.368, 8.579, 18.77], [1.853, 6.957, 10.776], [6.879, 8.351, 16.93], [8.42, 0.802, 13.394], [7.561, 5.987, 16.445], [3.045, 4.048, 14.231], [8.317, 9.785, 18.856], [5.198, 4.703, 14.815], [2.007, 8.135, 15.036], [4.721, 9.909, 18.766], [9.085, 9.83, 15.737], [2.779, 0.844, 16.478], [4.548, 4.666, 18.961], [2.858, 8.685, 16.899], [6.026, 1.404, 12.347], [0.651, 0.26, 12.458], [10.088, 5.741, 12.894], [1.015, 9.982, 14.853]]}, "structure_after_r2SCAN": {"cell_angstrom": [10.5, 10.5, 30.0], "elements": "O O Si O O O O Si O O O Si O O O Si O Si Si O O O O O O O Si O Si Si O O O Si O O Si O Si O Si O O O O Si O O Si O Si O O O O Si O O Si O O Si Si O O Si Si O Si Si O O O O Hf O O O O O O O O O Hf Hf O Hf Hf O O Hf O Hf O O O Hf O Hf Hf O O O O O O Hf Hf O O O Hf Hf O O Hf O Hf O O Hf O O O Hf O O O O Hf Hf O Hf O O O Hf O O O O Hf Hf Ba O O Ba Y O O Y O Ba Ba O O Ba Ba O O", "tags": "10001001100001100100101100100110101011111001100111110011100001001111001122121112221222121112211211212121222122111212121122221221111222112111212111111111111111111", "positions_angstrom": [[6.426, 9.484, 9.996], [10.329, 9.98, 5.671], [3.38, 1.358, 6.374], [6.757, 5.049, 8.568], [0.695, 9.319, 10.174], [6.169, 8.656, 5.871], [4.841, 9.188, 8.053], [4.262, 8.683, 12.3], [7.134, 2.677, 14.537], [3.032, 5.545, 5.446], [8.821, 7.913, 5.747], [7.364, 7.682, 6.414], [7.902, 3.769, 6.599], [7.695, 7.416, 10.6], [2.756, 2.357, 10.344], [0.332, 0.782, 6.49], [10.494, 8.426, 7.78], [4.001, 2.176, 9.374], [10.331, 9.633, 8.869], [9.469, 2.91, 8.595], [9.14, 4.802, 10.6], [4.723, 3.605, 9.195], [5.58, 5.712, 10.695], [4.796, 0.84, 9.923], [10.488, 4.592, 6.891], [1.016, 7.548, 5.48], [10.101, 3.716, 9.89], [3.54, 8.05, 6.108], [9.413, 3.357, 7.035], [8.843, 4.963, 12.194], [2.449, 4.606, 11.879], [0.295, 0.471, 8.093], [0.394, 2.844, 11.006], [10.304, 8.426, 6.149], [7.511, 5.818, 12.548], [1.853, 0.997, 6.054], [0.05, 3.241, 15.691], [5.614, 7.718, 12.349], [8.523, 2.269, 13.792], [4.558, 2.379, 15.048], [1.98, 3.116, 11.55], [9.912, 2.078, 6.167], [6.963, 6.157, 6.111], [6.754, 3.301, 10.784], [0.825, 4.717, 9.353], [3.625, 4.202, 6.212], [1.872, 6.428, 7.612], [1.723, 5.863, 14.479], [7.62, 8.555, 9.452], [3.968, 8.869, 10.608], [6.036, 4.346, 9.87], [9.92, 4.713, 15.239], [3.558, 1.579, 7.981], [3.666, 2.724, 5.523], [4.483, 10.061, 13.009], [4.905, 9.736, 9.59], [2.931, 7.944, 12.852], [4.324, 0.111, 5.907], [2.386, 6.914, 6.128], [5.187, 4.408, 6.58], [7.48, 7.823, 8.014], [6.552, 6.688, 11.548], [4.714, 9.126, 6.452], [2.556, 3.998, 7.436], [10.153, 7.356, 15.022], [0.116, 5.947, 14.408], [5.808, 3.38, 15.29], [2.225, 2.297, 12.907], [6.7, 4.818, 6.957], [1.29, 4.928, 7.848], [9.867, 2.121, 14.697], [8.779, 9.659, 9.318], [6.69, 5.806, 24.236], [1.44, 8.56, 22.476], [3.182, 3.415, 19.181], [1.432, 5.832, 22.284], [8.746, 7.245, 18.458], [1.64, 3.217, 15.594], [9.883, 2.849, 17.083], [4.944, 8.562, 22.464], [4.942, 0.587, 22.279], [6.69, 0.556, 24.232], [3.19, 7.212, 20.318], [3.188, 5.807, 24.23], [10.193, 9.68, 22.773], [8.438, 1.843, 23.868], [1.36, 7.433, 18.592], [8.439, 7.092, 23.866], [1.471, 0.764, 20.122], [3.207, 1.952, 20.565], [1.501, 4.689, 18.696], [4.94, 1.845, 23.862], [4.939, 3.31, 22.473], [4.939, 0.77, 20.09], [6.636, 4.684, 20.577], [10.19, 8.245, 24.3], [3.154, 4.716, 20.701], [8.43, 0.597, 20.201], [6.688, 8.247, 24.288], [4.972, 6.184, 20.15], [4.94, 7.097, 23.857], [4.932, 7.464, 18.516], [6.688, 2.997, 24.297], [4.763, 2.236, 18.596], [1.436, 3.308, 22.473], [10.187, 5.803, 24.236], [8.446, 8.557, 22.475], [10.228, 8.538, 19.089], [10.185, 4.427, 22.766], [10.186, 2.995, 24.293], [8.407, 4.457, 18.685], [10.204, 4.676, 20.605], [8.463, 5.994, 20.11], [3.186, 4.428, 22.766], [10.217, 9.9, 20.663], [3.193, 8.246, 24.287], [3.18, 8.597, 18.693], [10.193, 0.554, 24.245], [10.365, 3.468, 18.903], [10.191, 7.197, 20.562], [3.187, 2.996, 24.293], [3.193, 9.679, 22.762], [8.445, 0.581, 22.288], [4.941, 5.832, 22.28], [6.79, 7.207, 20.152], [1.438, 1.843, 23.865], [3.194, 0.555, 24.23], [6.942, 1.892, 19.804], [1.623, 2.184, 18.615], [6.672, 9.955, 20.581], [6.459, 3.558, 18.777], [6.69, 4.428, 22.767], [8.436, 3.303, 22.473], [1.437, 7.094, 23.864], [10.032, 1.873, 20.053], [8.82, 3.496, 12.8], [8.437, 5.831, 22.284], [1.466, 6.101, 20.182], [6.457, 3.662, 16.753], [3.199, 9.945, 20.482], [1.435, 0.585, 22.284], [1.343, 9.962, 18.601], [6.696, 9.68, 22.762], [6.606, 8.682, 18.592], [1.764, 6.959, 10.8], [7.03, 8.524, 16.71], [8.368, 0.818, 13.154], [7.598, 6.134, 16.176], [3.086, 4.085, 14.135], [8.588, 9.926, 18.574], [5.258, 4.75, 14.626], [2.028, 8.115, 14.983], [4.954, 10.004, 18.544], [9.0, 9.903, 15.709], [2.847, 0.842, 16.29], [4.797, 4.764, 18.718], [3.07, 8.731, 16.699], [5.847, 1.471, 12.405], [0.588, 0.275, 12.458], [10.116, 5.786, 12.83], [1.019, 9.94, 14.788]]}, "run_times": ["melt and quench of 2 cells with the learned potential PET-MAD, 64 runs (161 atoms): 1,936 to 6,638 s each on 4 vCPUs (AMD EPYC, Intel Xeon).", "r²SCAN relaxation, 128 runs (161 atoms): 107 to 960 s each on 16 vCPUs (AMD EPYC, Intel Xeon).", "HSE06 single point, 4 runs (161 atoms): 423 to 945 s each on 16 vCPUs (AMD EPYC, Intel Xeon)."]}